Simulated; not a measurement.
{"formula": "Th2CuSi3", "space_group": "P-6m2", "property": "relaxed structure and formation energy", "method": {"name": "r²SCAN", "program": "our DFT code", "known_error": "On alloys and other crystals with few anions or none in our tests, it missed measured formation enthalpies by 0.05 eV per atom and volumes by 1.5% on average. Its competing phases and elements may have used any of our builds. Put on one zero, their energies agreed within 0.13 meV per atom in nine of ten, but about one magnetic run in fifty ended in another state."}, "notes": ["A learned potential took the relaxation's first steps, and DFT finished it. No distortion of lower symmetry was looked for, except any that an order of spins or orbitals brings, so the crystal may be unstable against one.", "The values with spin–orbit coupling rest on a further run, with no atom moved. All the others leave it out. In our tests on ThN and ThTe, the coupling raised the formation energy by 0.01 eV per atom in our DFT code, but by 0.06 and 0.03 in VASP.", "The hull is built from a list of measured and predicted phases of these elements, in the same method. Most of those were relaxed by a learned potential and then loosely by DFT, which in a few left the potential's cell as it was.", "In our tests the cohesive energies of 22 transition metals missed by 0.4 eV per atom on average, and a compound carries its elements' errors in proportion.", "In our tests the cohesive energies of Th to Cm missed by up to 1 eV per atom.", "The states at the Fermi level are averaged over about 0.1 eV.", "A label such as Si1 counts that element's sites, in the structure's order.", "The formation energy is relative to fcc Th, fcc Cu and diamond Si.", "The relaxed crystal is itself among the listed phases, one from the Materials Project.", "Thorium has no stable isotope, so this crystal is radioactive."], "structure": {"cell": {"a": 4.132, "c": 8.19}, "sites": [["Th", "2g", 0, 0, 0.2546], ["Cu", "1c", "1/3", "2/3", 0], ["Si", "1d", "1/3", "2/3", 0.5], ["Si", "1e", "2/3", "1/3", 0], ["Si", "1f", "2/3", "1/3", 0.5]], "relaxed_in": "r²SCAN", "before_relaxation": {"source": "a calculated one from the Materials Project", "space_group": "P-6m2", "cell": {"a": 4.139, "c": 8.162}, "sites": [["Th", "2g", 0, 0, 0.255], ["Cu", "1c", "1/3", "2/3", 0], ["Si", "1d", "1/3", "2/3", 0.5], ["Si", "1e", "2/3", "1/3", 0], ["Si", "1f", "2/3", "1/3", 0.5]]}}, "values": {"formation_energy_eV_per_atom": -0.721, "energy_above_hull_meV_per_atom": 12, "cohesive_energy_eV_per_atom": 5.68, "band_gap_eV": 0.0, "states_at_fermi_level_per_eV_per_atom": 0.37, "unenhanced_sommerfeld_coefficient_mJ_per_K2_per_mol_of_atoms": 0.87, "density_g_per_cm3": 8.39, "volume_Å3_per_atom": 20.19, "magnetic_order": "none", "formation_energy_with_spin_orbit_eV_per_atom": -0.725, "band_gap_with_spin_orbit_eV": 0.0, "states_at_fermi_level_with_spin_orbit_per_eV_per_atom": 0.37, "dimensions_of_bonding": 3, "is_polar": false, "nearest_neighbours_Å": {"Cu–Si": 2.39, "Si–Si": 2.39, "Th–Si": 3.12}, "neighbours": {"Th": "9 Si (6 at 3.12 and 3 at 3.17 Å) and 3 Cu at 3.17 Å", "Cu": "3 Si at 2.39 Å and 6 Th at 3.17 Å", "Si1": "3 Si at 2.39 Å and 6 Th at 3.12 Å", "Si2": "3 Cu at 2.39 Å and 6 Th at 3.17 Å", "Si3": "3 Si at 2.39 Å and 6 Th at 3.12 Å"}, "lowest_mixture_of_other_formulas": [{"formula": "Th3Cu2Si4", "space_group": "C2/m", "share_of_atoms": 0.75, "formation_energy_eV_per_atom": -0.768, "structure_is_from": "Alexandria"}, {"formula": "ThSi2", "space_group": "P6/mmm", "share_of_atoms": 0.25, "formation_energy_eV_per_atom": -0.628, "structure_is_from": "the Materials Project"}], "energy_above_that_mixture_meV_per_atom": 12}, "notes_on_the_results": {"notes": ["Another structure of this formula, one from Alexandria in space group Fmmm, is level with the crystal, and has nearly the same volume.", "No lower state came from starting with parallel spins."]}, "run_times": {"relaxation_and_ground_state": ["Our DFT code, r²SCAN single point, 5 runs (6 atoms): from 7 s (108 k-points, spin-polarised) to 13 s (405 k-points, light settings) on 4 vCPUs, summing to 53 s.", "Our DFT code, r²SCAN relaxation, 2 runs (6 atoms): 14 s (405 k-points, 5 steps) and 34 s (864 k-points, 4 steps) on 4 vCPUs (Intel Xeon).", "Our DFT code, r²SCAN single point with band energies (6 atoms, 500 k-points, bands at 158 k-points): 28 s on 4 vCPUs (Intel Xeon Platinum 8124M).", "Our DFT code, r²SCAN single point with density of states (6 atoms, 196 k-points, 1,568-point k-mesh for the density of states): 17 s on 4 vCPUs (Intel Xeon Platinum 8259CL).", "Our DFT code, r²SCAN+SOC single point with density of states (6 atoms, 196 k-points, 1,568-point k-mesh for the density of states): 18 s on 16 vCPUs (AMD EPYC).", "Together these used 15 vCPU-minutes."]}}